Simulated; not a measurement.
{"formula": "In3SbSe6", "space_group": "P2_1/m", "property": "electric field gradients and quadrupole couplings", "method": {"name": "r²SCAN+rVV10", "program": "dft", "known_error": "In our tests on 74 crystals, 83 quadrupole couplings of various elements lay typically 10% from the measured ones, and within 25% four times in five, though small ones can be far off."}, "notes": ["The gradients are for atoms at rest. Vzz is the tensor's principal value of largest size. A coupling is the size of eQVzz/h, for the isotope's tabulated quadrupole moment Q (Stone, IAEA, INDC(NDS)-0833, 2021). A site's number counts its element's sites in the structure's order.", "Spin–orbit coupling is left out, which can move the gradients at and beside In and Sb. In our tests it moved some heavy elements' by next to nothing, and Bi's in Bi₂Se₃ by over half.", "The remaining notes are on the crystal's structure and ground state.", "Without spin–orbit coupling, a narrow gap in r²SCAN+rVV10 of a compound of Sb, Te, Hg or Tl can be too wide as well as too narrow."], "caution": "Some of these results are doubtful; see the notes after them.", "structure": {"cell": {"a": 11.58, "b": 3.947, "c": 12.878, "beta": 118.8}, "sites": [["In", "2e", 0.0666, 0.25, 0.3834], ["In", "2e", 0.2673, 0.25, 0.0463], ["In", "2e", 0.6424, 0.25, 0.6897], ["Sb", "2e", 0.2742, 0.25, 0.763], ["Se", "2e", 0.0497, 0.25, 0.7762], ["Se", "2e", 0.3163, 0.25, 0.4353], ["Se", "2e", 0.4863, 0.25, 0.2578], ["Se", "2e", 0.6419, 0.25, 0.0564], ["Se", "2e", 0.8538, 0.25, 0.9033], ["Se", "2e", 0.8538, 0.25, 0.4183]], "relaxed_in": "r²SCAN+rVV10", "starting_structure": "a calculated one from the Alexandria database"}, "values": {"sites": {"In1": {"Vzz_1e21_V_per_m2": -8.85, "asymmetry": 0.3, "isotope": "115In", "quadrupole_coupling_size_MHz": 165, "highest_NQR_line_MHz": 27.3}, "In2": {"Vzz_1e21_V_per_m2": 5.88, "asymmetry": 0.49, "isotope": "115In", "quadrupole_coupling_size_MHz": 110, "highest_NQR_line_MHz": 17.9}, "In3": {"Vzz_1e21_V_per_m2": 5.35, "asymmetry": 0.28, "isotope": "115In", "quadrupole_coupling_size_MHz": 99.9, "highest_NQR_line_MHz": 16.5}, "Sb": {"Vzz_1e21_V_per_m2": -10.3, "asymmetry": 0.18, "Vzz_axis": "along a (towards a neighbouring Se)", "isotope": "121Sb", "quadrupole_coupling_size_MHz": 135, "highest_NQR_line_MHz": 40.1}, "Se1": {"Vzz_1e21_V_per_m2": 16.4, "asymmetry": 0.1}, "Se2": {"Vzz_1e21_V_per_m2": -17.4, "asymmetry": 0.88}, "Se3": {"Vzz_1e21_V_per_m2": -3.75, "asymmetry": 0.21}, "Se4": {"Vzz_1e21_V_per_m2": -24.7, "asymmetry": 0.31}, "Se5": {"Vzz_1e21_V_per_m2": -8.3, "asymmetry": 0.21}, "Se6": {"Vzz_1e21_V_per_m2": -3.79, "asymmetry": 0.81}}}, "ground_state": {"method": "r²SCAN+rVV10", "program": "dft", "energy_above_hull_meV_per_atom": 50, "magnetic_order": "none"}, "notes_on_the_results": {"notes": ["By Löwdin's projections, Sb's p orbital along the axis of Vzz holds 0.86 electrons, and the two across it 0.79 each on average. These counts move charge from anions to cations, so they compare only between sites with like neighbours, and to about 0.03 electron. In our tests an imbalance of under 0.2 electron followed the gradient poorly.", "Where the asymmetry is near 1, Vzz's sign and axis say little.", "The remaining notes are on the crystal's structure and ground state.", "The crystal's relaxation moved far from the starting structure."]}, "run_times": {"this_property": ["r²SCAN+rVV10 single point with electric field gradients (20 atoms, 84 k-points): 23 s on 16 vCPUs (AMD EPYC).", "r²SCAN+rVV10 single point (20 atoms, 84 k-points): 28 s on 16 vCPUs (AMD EPYC).", "Together these used 14 vCPU-minutes."]}}